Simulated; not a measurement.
{"formula": "KNa3Au2Sb2", "space_group": "Pm", "property": "relaxed structure and formation energy", "method": {"name": "r²SCAN+rVV10", "program": "dft"}, "notes": ["A learned potential took the relaxation's first steps, and DFT finished it. No distortion of lower symmetry was looked for, except any that an order of spins or orbitals brings, so the crystal may be unstable against one.", "The values with spin–orbit coupling rest on a further run, with no atom moved. All the others leave it out.", "The hull is built from a list of measured and predicted phases of these elements, in the same method. Most of those were relaxed by a learned potential and then loosely by DFT, which in a few left the potential's cell as it was.", "In our tests the cohesive energies of 22 transition metals missed by 0.4 eV per atom on average, and a compound carries its elements' errors in proportion.", "A label such as Na1 counts that element's sites, in the structure's order.", "The formation energy is relative to bcc K, bcc Na, fcc Au and rhombohedral Sb.", "Our list of phases has no other structure of this formula, so none was compared.", "Without spin–orbit coupling, a narrow gap in r²SCAN+rVV10 of a compound of Sb, Te, Hg or Tl can be too wide as well as too narrow.", "With spin–orbit coupling a gap in r²SCAN+rVV10 is usually too narrow, so it needn't be nearer the real one than the gap without."], "caution": "Some of these results are doubtful; see the notes after them.", "values": {"formation_energy_eV_per_atom": -0.509, "energy_above_hull_meV_per_atom": 18, "cohesive_energy_eV_per_atom": 2.7, "band_gap_eV": 0.58, "gap_is_direct": false, "least_direct_gap_eV": 0.85, "density_g_per_cm3": 5.69, "volume_Å3_per_atom": 27.19, "magnetic_order": "none", "formation_energy_with_spin_orbit_eV_per_atom": -0.504, "band_gap_with_spin_orbit_eV": 0.47, "least_direct_gap_with_spin_orbit_eV": 0.74, "dimensions_of_bonding": 3, "is_polar": true, "nearest_neighbours_Å": {"Au–Sb": 2.66, "Na–Sb": 3.14, "Na–Na": 3.35, "K–Sb": 3.39}, "neighbours": {"K": "4 Sb (1 at 3.39, 1 at 3.40 and 2 at 3.54 Å), 6 Na at 3.39 to 3.91 Å and 4 Au (2 at 3.43 and 2 at 3.46 Å)", "Na1": "4 Sb (1 at 3.14, 1 at 3.23 and 2 at 3.34 Å), 2 K at 3.39 and 3.85 Å, 4 Au (2 at 3.48 and 2 at 3.89 Å) and 4 Na (2 at 3.55 and 2 at 3.86 Å)", "Na2": "4 Na (1 at 3.35, 1 at 3.81 and 2 at 3.86 Å), 4 Au (2 at 3.37 and 2 at 3.47 Å), 4 Sb (1 at 3.38, 1 at 3.41 and 2 at 3.55 Å) and 2 K at 3.57 Å", "Na3": "4 Sb (1 at 3.17, 1 at 3.28 and 2 at 3.31 Å), 4 Na (1 at 3.35, 2 at 3.55 and 1 at 3.81 Å), 2 Au at 3.37 Å and 2 K at 3.91 Å", "Au": "2 Sb at 2.66 and 2.67 Å, 2 Au at 2.93 and 3.00 Å, 6 Na at 3.37 to 3.92 Å and 2 K at 3.43 and 3.46 Å", "Sb1 and Sb2": "2 Au at 2.66 to 2.67 Å (66 to 69° apart), 6 Na at 3.14 to 3.55 Å and 2 K at 3.39 to 3.54 Å"}, "lowest_mixture_of_other_formulas": [{"formula": "Na2AuSb", "space_group": "Cmcm", "share_of_atoms": 0.75, "formation_energy_eV_per_atom": -0.508, "structure_is_from": "the Materials Project"}, {"formula": "K2AuSb", "space_group": "Cmcm", "share_of_atoms": 0.25, "formation_energy_eV_per_atom": -0.582, "structure_is_from": "the Materials Project"}], "energy_above_that_mixture_meV_per_atom": 18}, "structure": {"cell": {"a": 5.863, "b": 5.923, "c": 6.429, "beta": 103.01}, "sites": [["K", "1a", 0, 0, 0], ["Na", "1a", 0.3685, 0, 0.6616], ["Na", "1b", 0.071, 0.5, 0.3189], ["Na", "1b", 0.699, 0.5, 0.6452], ["Au", "2c", 0.5422, 0.2531, 0.1614], ["Sb", "1a", 0.8106, 0, 0.4618], ["Sb", "1b", 0.2622, 0.5, 0.8605]], "relaxed_in": "r²SCAN+rVV10", "before_relaxation": {"source": "a calculated one from the Open Quantum Materials Database", "space_group": "Pm", "cell": {"a": 5.965, "b": 6.06, "c": 6.391, "beta": 103.68}, "sites": [["K", "1a", 0, 0, 0], ["Na", "1a", 0.359, 0, 0.6525], ["Na", "1b", 0.0438, 0.5, 0.3133], ["Na", "1b", 0.6807, 0.5, 0.6467], ["Au", "2c", 0.5343, 0.2541, 0.1524], ["Sb", "1a", 0.8003, 0, 0.458], ["Sb", "1b", 0.2442, 0.5, 0.8533]]}}, "notes_on_the_results": {"notes": ["With a gap as narrow as this crystal's, r²SCAN+rVV10 can put the wrong valley lowest, as it does in Ge.", "No moments survive from a start with parallel spins.", "The band gap is indirect, from the zone-boundary point k = (0.5, 0, −0.5) to Γ. The least direct gap lies at the zone-boundary point k = (0.5, 0, −0.5). Here k is in the reciprocal axes of the conventional cell."], "on_the_method": {"known_error": "On compounds with a large volume per atom in our tests, it missed measured formation enthalpies by 0.06 eV per atom and volumes by 1.7% on average. Its competing phases and elements may have used any of our builds. Put on one zero, their energies agreed within 0.13 meV per atom in nine of ten, but about one magnetic run in fifty ended in another state."}}, "run_times": {"relaxation_and_ground_state": ["The learned potential PET-MAD, first guess at the structure, which DFT may not use (8 atoms): 12 s on 4 vCPUs (AMD EPYC).", "r²SCAN+rVV10 single point, 4 runs (8 atoms): from 10 s (60 k-points) to 40 s (200 k-points) on 4 vCPUs (Intel Xeon), summing to 1.8 min.", "r²SCAN+rVV10 relaxation (8 atoms, 90 k-points, 6 steps): 17 s on 16 vCPUs (Intel Xeon).", "r²SCAN+rVV10 single point with band energies (8 atoms, 120 k-points, bands at 175 k-points): 19 s on 16 vCPUs (Intel Xeon).", "r²SCAN+rVV10 single point with band energies (8 atoms, 120 k-points, bands at 10 k-points): 32 s on 4 vCPUs (Intel Xeon).", "r²SCAN+rVV10+SOC single point with band energies, 2 runs (8 atoms, 60 k-points): 26 s (bands at 12 k-points) and 32 s (with a search for the band edges over many further k-points) on 16 vCPUs (Intel Xeon).", "Together these used 35 vCPU-minutes."]}}